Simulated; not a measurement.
{"conductor": "Nb (bcc)", "boundary": "Σ49 (9-14)[11-2] symmetric tilt boundary", "disorientation_deg": 43.6, "series": ["The resistance of grain boundaries in Nb (bcc): symmetric tilt about [11-2]", "The resistance of the Σ49 (9-14)[11-2] symmetric tilt boundary in cubic conductors"], "method": "Landauer transmission at zero bias between two semi-infinite perfect crystals, from plane-wave PAW DFT in our DFT code, in r²SCAN, PBEsol and LAK (the meta-GGA of Lebeda, Aschebrock and Kümmel), all on one structure. The junction's potential comes from a slab of 328 atoms, with about 15 Å or more of each crystal, k-points that span 38 Å or more, a Gaussian smearing of 0.1 eV and no search for lower electronic states. Each crystal's potential comes from a bulk run of its own. The plane waves fade out smoothly around 330 eV in r²SCAN, 300 eV in PBEsol and 570 eV in LAK. The conductance per area, G, is averaged over the electrons' energies at 300 K, with the atoms at rest, and is summed over 117 inequivalent k-points in r²SCAN, which the program refined. With G₁ and G₂ the perfect crystals' ballistic conductances, the specific resistance is 1/G − (1/G₁ + 1/G₂)/2, a formula that takes the arriving electrons' directions to be randomised. 1 fΩ m² is 10⁻¹⁵ Ω m². In r²SCAN, PBEsol and LAK we left out the program's second self-consistent run, at 300 K and on refined k-points.", "structure_found_by": "The clean boundary is flat, ordered and at 0 K. 2,743 trials on interatomic potentials, ranked by the learned potential PET-MAD, proposed its forms. r²SCAN relaxed the best in a periodic bicrystal, whose boundaries are about 13 Å apart, and this is the lowest that ended soundly, or the simplest that ties with it. It was then set between two perfect crystals at r²SCAN's lattice, which were held at the offset of that bicrystal's grains, and r²SCAN relaxed the 25 Å between them again, in a slab with about 7 Å or more of each.", "tests": "On 15 ordered grain boundaries in 11 conductors, 25 Å of each crystal in the slab changed the resistance by at most 0.5%. Relaxing a region about 10 Å thicker around each of those boundaries changed its resistance by at most 2%. As a second code, SIESTA with TBtrans repeated 200 of our smaller ordered boundaries in PBEsol, on the same structures and by the same formula. Of those, 95 had a guest, and 183 were drawn at random. It gave no result on 2 more. Our DFT code's whole resistance differed from SIESTA's by a median 1.3%, and by at most 20%.", "lab_check": "This method missed its lab check. As a share of what measured polycrystals show for each boundary crossed, which is itself uncertain by up to twofold, the median resistance of clean coincidence boundaries was about 90% in Al, 20% in Cu and 20% in Ni. Against less certain measurements it was about 50% in Au and 80% in Mo. Aluminium's coherent twin resisted 9 times as much as in its one measurement, in each of two programs. Earlier studies by this method missed too, as real boundaries in bulk metals resisted more than the calculated ones.", "doubts": ["Some of these results are doubtful; see the notes after them."], "results": {"r²SCAN": {"specific_resistance_fOhm_m2": 0.787, "conductance_per_fOhm_m2": 0.7624, "perfect_crystal's_ballistic_conductance_per_fOhm_m2": 1.91, "percent_of_channels_reflected": 60.0, "program's_estimate_of_the_k_sum's_error_in_the_conductance_percent": 0.6}, "PBEsol": {"specific_resistance_fOhm_m2": 0.753, "conductance_per_fOhm_m2": 0.7854, "perfect_crystal's_ballistic_conductance_per_fOhm_m2": 1.92, "percent_of_channels_reflected": 59.2, "program's_estimate_of_the_k_sum's_error_in_the_conductance_percent": 0.5}, "LAK": {"specific_resistance_fOhm_m2": 0.825, "conductance_per_fOhm_m2": 0.737, "perfect_crystal's_ballistic_conductance_per_fOhm_m2": 1.88, "percent_of_channels_reflected": 60.8, "program's_estimate_of_the_k_sum's_error_in_the_conductance_percent": 0.5}}, "range_across_methods_as_percent_of_their_mean": 9.0, "resistivity_that_one_such_boundary_across_a_line_every_10_nm_would_add_uOhm_cm": {"r²SCAN": 7.87, "PBEsol": 7.53, "LAK": 8.25}, "copper_calculated_likewise": {"boundary": "Σ5 (210)[001] symmetric tilt boundary", "specific_resistance_fOhm_m2": {"r²SCAN": 0.142, "PBEsol": 0.14, "LAK": 0.146}, "this_boundary's_over_that": {"r²SCAN": 5.5, "PBEsol": 5.4, "LAK": 5.7}}, "the_boundary": {"about": "In r²SCAN, for the clean boundary in the periodic bicrystal. A bond joins atoms within 3.99 Å. An atom is disturbed if its neighbours lie, as a root mean square, over a tenth of the shortest bond from their places in either grain. The grains are distorted even in their middles, so the bicrystal's two boundaries interact. ", "lattice_constants_A": [3.303, 3.303, 3.303], "energy_J_m2": 1.337, "excess_volume_A3_per_A2": 0.21, "repeat's_area_A2": 108.0, "the_boundary's_plane_is": "no mirror or glide plane", "disturbed_atoms_per_nm2": 36.1, "net_bonds_missing_per_nm2": 6.5, "shortest_distances_A": {"bicrystal": {"Nb–Nb": 2.56}, "bulk": {"Nb–Nb": 2.86}}}, "its_electrons": {"method": "r²SCAN", "percent_reflected_at_0.15_eV_below_the_Fermi_level_at_it_and_0.15_eV_above": [62, 60, 59], "least_and_most_Bader_charge_e": {"between_the_crystals": {"Nb": [-0.18, 0.25]}, "in_the_lower_crystal": {"Nb": 0.0}}}, "structure": {"repeat_in_the_plane_A": [[13.4862, 6.6753, 0.0], [-2.6972, 6.6753, 0.0]], "lower_crystal": {"fills_the_heights_below_A": 0.491, "vectors_A": [[-2.6972, 6.6753, 0.0], [-8.0917, 0.0, 0.0], [-1.3486, -2.9971, 0.3337]], "atoms_A": [["Nb", 3.018, 2.732, 6.33]]}, "atoms_between_A": [["Nb", 12.458, 6.956, 0.656], ["Nb", 4.358, 6.947, 0.667], ["Nb", 8.401, 10.635, 0.976], ["Nb", 3.028, 3.956, 1.006], ["Nb", 7.04, 7.631, 1.33], ["Nb", 1.678, 0.963, 1.329], ["Nb", 5.704, 4.623, 1.678], ["Nb", 11.106, 11.305, 1.65], ["Nb", 1.672, 8.305, 2.011], ["Nb", 9.747, 8.311, 1.973], ["Nb", 0.335, 5.309, 2.324], ["Nb", 8.384, 5.305, 2.322], ["Nb", 12.465, 8.985, 2.652], ["Nb", 4.348, 8.973, 2.676], ["Nb", 11.1, 5.991, 2.96], ["Nb", 3.027, 5.974, 3.027], ["Nb", 7.031, 9.652, 3.322], ["Nb", 1.691, 2.988, 3.345], ["Nb", 5.7, 6.652, 3.689], ["Nb", -2.367, 6.665, 3.639], ["Nb", 4.384, 3.655, 4.043], ["Nb", 9.751, 10.347, 3.936], ["Nb", 0.341, 7.339, 4.347], ["Nb", 8.384, 7.339, 4.321], ["Nb", -1.007, 4.355, 4.64], ["Nb", 7.042, 4.333, 4.709], ["Nb", 11.094, 8.033, 4.931], ["Nb", 3.032, 8.014, 5.04], ["Nb", 9.709, 5.027, 5.285], ["Nb", 1.7, 5.022, 5.354], ["Nb", 5.694, 8.675, 5.689], ["Nb", 0.331, 2.037, 5.649], ["Nb", 4.406, 5.697, 6.079], ["Nb", 9.743, 12.379, 5.921], ["Nb", 3.058, 2.728, 6.377], ["Nb", 8.375, 9.388, 6.272], ["Nb", -0.997, 6.394, 6.62], ["Nb", 7.064, 6.389, 6.755], ["Nb", 11.119, 10.076, 6.936], ["Nb", 5.752, 3.377, 7.09], ["Nb", 9.712, 7.059, 7.26], ["Nb", 1.731, 7.064, 7.368], ["Nb", 0.329, 4.112, 7.655], ["Nb", 5.699, 10.753, 7.685], ["Nb", 12.448, 7.794, 7.887], ["Nb", 4.411, 7.744, 8.086], ["Nb", 8.387, 11.442, 8.205], ["Nb", 3.097, 4.804, 8.429], ["Nb", 1.732, 1.827, 8.596], ["Nb", 7.072, 8.427, 8.739], ["Nb", 11.1, 12.151, 8.868], ["Nb", 5.76, 5.493, 9.178], ["Nb", 9.723, 9.197, 9.154], ["Nb", 4.444, 2.501, 9.432], ["Nb", 0.368, 6.182, 9.606], ["Nb", 8.262, 6.146, 9.896], ["Nb", 4.374, 9.777, 10.011], ["Nb", 11.026, 6.833, 10.068], ["Nb", -1.207, 3.165, 10.11], ["Nb", 3.127, 6.819, 10.438], ["Nb", 1.762, 3.891, 10.594], ["Nb", 7.116, 10.478, 10.578], ["Nb", 0.446, 0.9, 10.743], ["Nb", 9.637, 11.406, 11.309], ["Nb", 5.759, 7.821, 11.464], ["Nb", 4.657, 4.667, 11.583], ["Nb", 3.091, 1.605, 11.606], ["Nb", 8.957, 8.404, 11.624], ["Nb", -1.08, 5.305, 11.892], ["Nb", 7.636, 4.139, 12.453], ["Nb", 3.031, 8.777, 12.505], ["Nb", 12.06, 7.656, 12.558], ["Nb", 9.868, 5.885, 12.54], ["Nb", 1.726, 5.955, 12.577], ["Nb", 0.443, 3.149, 12.689], ["Nb", 10.763, 10.014, 13.289], ["Nb", 7.073, 6.716, 13.399], ["Nb", 7.706, 9.683, 13.529], ["Nb", -1.13, 7.068, 13.777], ["Nb", 3.025, 3.196, 13.861], ["Nb", 4.085, 5.983, 13.913], ["Nb", 9.367, 12.288, 14.331], ["Nb", 5.133, 8.695, 14.429], ["Nb", -0.284, 2.071, 14.935], ["Nb", 1.063, 5.099, 14.965], ["Nb", 9.023, 4.986, 14.957], ["Nb", 10.282, 7.937, 15.014], ["Nb", 2.305, 7.973, 15.088], ["Nb", 6.213, 4.235, 15.159], ["Nb", -1.598, 4.443, 15.609], ["Nb", 7.748, 7.408, 15.914], ["Nb", -0.256, 7.471, 16.148], ["Nb", 9.127, 10.346, 16.161], ["Nb", 3.764, 3.766, 16.292], ["Nb", 5.108, 6.686, 16.414], ["Nb", 13.206, 6.644, 16.677], ["Nb", 6.393, 9.666, 16.824], ["Nb", 1.078, 3.063, 17.044], ["Nb", 10.451, 5.997, 17.193], ["Nb", 2.434, 6.05, 17.246], ["Nb", 3.748, 8.986, 17.441], ["Nb", 11.777, 8.961, 17.603], ["Nb", 7.771, 5.255, 17.821], ["Nb", -0.288, 5.266, 17.984], ["Nb", 9.119, 8.298, 18.171], ["Nb", 1.102, 8.295, 18.28], ["Nb", 5.128, 4.634, 18.47], ["Nb", 10.454, 11.296, 18.586], ["Nb", 6.429, 7.631, 18.801], ["Nb", 1.025, 0.929, 18.986], ["Nb", 2.412, 3.946, 19.259], ["Nb", 7.743, 10.611, 19.187], ["Nb", 11.76, 6.926, 19.588], ["Nb", 3.757, 6.929, 19.506], ["Nb", -0.352, 3.256, 19.965], ["Nb", 5.068, 9.942, 19.842], ["Nb", 1.047, 6.249, 20.276], ["Nb", 9.098, 6.26, 20.204], ["Nb", 5.1, 2.566, 20.53], ["Nb", 10.433, 9.257, 20.547], ["Nb", 6.436, 5.572, 20.826], ["Nb", -1.69, 5.57, 20.943], ["Nb", 7.76, 8.58, 21.201], ["Nb", 2.384, 1.885, 21.267], ["Nb", 9.084, 11.563, 21.566], ["Nb", 3.748, 4.884, 21.546], ["Nb", -0.342, 1.213, 21.923], ["Nb", 5.085, 7.883, 21.841], ["Nb", 1.033, 4.207, 22.247], ["Nb", 6.406, 10.887, 22.212], ["Nb", 2.397, 7.201, 22.56], ["Nb", 10.439, 7.207, 22.566], ["Nb", 6.432, 3.524, 22.865], ["Nb", 11.801, 10.215, 22.915], ["Nb", 7.757, 6.522, 23.209], ["Nb", -0.321, 6.524, 23.247], ["Nb", 9.094, 9.523, 23.56], ["Nb", 3.734, 2.844, 23.56], ["Nb", 10.443, 12.531, 23.916], ["Nb", 5.079, 5.842, 23.873], ["Nb", 1.02, 2.175, 24.24], ["Nb", 6.407, 8.837, 24.215], ["Nb", 2.385, 5.172, 24.562], ["Nb", 7.748, 11.843, 24.566], ["Nb", 3.733, 8.163, 24.883], ["Nb", 11.812, 8.176, 24.905], ["Nb", 7.763, 4.485, 25.222], ["Nb", -0.322, 4.497, 25.236]], "upper_crystal": {"fills_the_heights_above_A": 25.397, "vectors_A": [[2.6972, -6.6753, 0.0], [8.0917, 0.0, 0.0], [1.3486, 2.9971, 0.3337]], "atoms_A": [["Nb", 7.771, 10.619, 19.224]]}}, "notes_on_the_results": {"doubts": ["Few or none of the search's random starts led straight to this form, so a lower one may well exist."]}, "run_times": ["r²SCAN relaxation between two leads, in our DFT code (232 atoms): 938 s on 32 vCPUs (AMD EPYC).", "r²SCAN transmission in our DFT code (328 atoms): 350 s on one H100.", "PBEsol transmission in our DFT code (328 atoms): 348 s on one H100.", "LAK transmission in our DFT code (328 atoms): 620 s on one H100."]}